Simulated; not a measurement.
{"material": "amorphous La₀.₈Al₀.₂O₀.₉₁N₀.₃₉ on monolayer WS₂", "family": "amorphous insulators on monolayer channels", "design": {"channel": "WS2", "host": "La", "guest": "Al", "share": 0.2, "nitrogen": 0.3}, "what": "one periodic stack of amorphous La₀.₈Al₀.₂O₀.₉₁N₀.₃₉ and monolayer WS₂, with two interfaces", "formula": "Al9La36W12H8N19O43S24", "method": "A stack is periodic, with one perfect trigonal prismatic sheet of 12 formula units between the two faces of a film of the insulator. The film was melted and quenched alone by the learned potential PET-MAD, with every mass set to 25 u, and four hydrogens on each face, which extra anions balance (two H₂O in an oxide). Restraints kept it within 21 Å, the anions apart, and each hydrogen on an anion near its face. That potential, with D3's dispersion, laid the sheet on the film and set the stack's height. Then r²SCAN+rVV10 relaxed its atoms for up to about eight steps at Γ, and r²SCAN at one other k-point lined up the sheet and the film's middle by the potentials at their atoms. The insulator's edges are medians over 6 cells of the glass alone, which PET-MAD quenched and r²SCAN relaxed. They are from PBE0 with 1/ε∞ of exact exchange, in one snapshot of PET-MAD's zero-point and 300 K vibrations. The sheet is cut from the 2H crystal, as r²SCAN+rVV10 relaxes that. Its edges are the free sheet's in HSE06, each moved as spin–orbit coupling moves r²SCAN's. The code is our DFT code, but for the crystal, the spin–orbit shifts and the glass's ε∞, which are VASP's.", "check_against_measurements": {"summary": "This method failed its check, against 20 barriers for holes by photoemission on MoS₂ and WS₂ of one or more layers. A change of insulator was 1.31 eV off (root mean square), where 0.5 was allowed and predicting no change gives 1.28. The values were 1.0 eV off, and the worst, one each of TiO₂ and ZnO, 2.5 eV. Three changes of channel on silica were 0.95 eV off, against 0.57. Six conduction edges by internal photoemission were from 0.4 eV too low to 1.4 eV too high. These figures are from before hydrogen was tethered to the anions in the melt. The channel's gap, which the barrier for electrons subtracts, is unchecked, as are the density, the permittivity and the bonds.", "properties": {}}, "caveats": ["The barriers rest on the dipoles of the film's faces, which the potential and the assumed amount of hydrogen set, and the standard errors leave that out. The potential feels no long-range field, and nothing keeps a film unpolarised. So a stack's barriers are for the film's middle, between faces whose own can differ by 2 eV. An insulator that is grown on a sheet may meet it quite differently, and its screening of the sheet's gap isn't included.", "A stack has a gap if r²SCAN gives it over 0.3 eV at its one k-point. The others are averaged in, and the mean is unsound if they are the majority.", "By our own rule, a cell is partly crystallised if its cations' strongest Bragg peak is over half a perfect crystal's. Glassy ones have 0.15 to 0.4 of it, and some lie between.", "The hybrid's gaps of these glasses can miss those of real films by about 2 eV either way. Silica's is 9.9 eV against a measured 8.9 (Afanas'ev and Stesmans, 2000).", "The quick quench leaves defects in some films, such as molecules of water, or silicon with under four anions."], "this_stack": {"electron_barrier_ev": null, "hole_barrier_ev": null, "r2scan_gap_at_one_k_point_ev": 0.25}, "mean_of_all_stacks": {"electron_barrier_ev": null, "hole_barrier_ev": null, "percent_with_a_gap": 6.25}, "partly_crystallised": false, "strongest_bragg_peak_of_the_cations": 0.248, "closest_pair_across_without_hydrogen": {"atoms": "S–N", "angstrom": 2.83}, "hydrogens_on_no_anion": 0, "oxygens_with_two_or_more_hydrogens": 0, "quench_ps": 15.6, "structure_from_learned_potential": {"lattice_angstrom": [[10.97, 0.0, 0.0], [-5.485, 9.5, 0.0], [0.0, 0.0, 25.095]], "sites_fractional": [["W", 0.1496, 0.6664, 0.0636], ["S", 0.814, 0.3334, 0.0003], ["S", 0.82, 0.3319, 0.125], ["W", 0.3157, 0.9989, 0.0652], ["S", 0.9805, 0.6649, 0.0021], ["S", 0.9829, 0.665, 0.1268], ["W", 0.151, 0.1656, 0.0622], ["S", 0.8159, 0.8292, 0.0008], ["S", 0.8172, 0.8362, 0.1243], ["W", 0.3174, 0.5003, 0.0637], ["S", 0.9849, 0.166, 0.9978], ["S", 0.982, 0.1694, 0.12], ["W", 0.4837, 0.8329, 0.0642], ["S", 0.1534, 0.5032, 0.9994], ["S", 0.1474, 0.4975, 0.1245], ["W", 0.4829, 0.3326, 0.0655], ["S", 0.1499, 0.9965, 0.0013], ["S", 0.1487, 0.0005, 0.1266], ["W", 0.6482, 0.6657, 0.0646], ["S", 0.3185, 0.334, 0.0014], ["S", 0.3138, 0.3317, 0.1263], ["W", 0.8154, 0.9997, 0.0609], ["S", 0.4838, 0.6667, 0.0018], ["S", 0.4822, 0.6658, 0.1272], ["W", 0.6507, 0.1659, 0.0639], ["S", 0.3177, 0.8348, 0.0022], ["S", 0.3161, 0.832, 0.1269], ["W", 0.8164, 0.4989, 0.0644], ["S", 0.4822, 0.1647, 0.0034], ["S", 0.485, 0.1665, 0.1275], ["W", 0.9838, 0.8324, 0.0641], ["S", 0.6498, 0.4998, 0.0033], ["S", 0.6506, 0.4995, 0.1275], ["W", 0.9842, 0.3351, 0.0601], ["S", 0.6476, 0.9995, 1.0], ["S", 0.6526, 0.0007, 0.1254], ["La", 0.137, 0.2281, 0.3135], ["Al", 0.5001, 0.5016, 0.8062], ["N", 0.9727, 0.5287, 0.6694], ["O", 0.8115, 0.1946, 0.6614], ["La", 0.875, 0.3245, 0.3703], ["N", 0.2791, 0.1246, 0.8874], ["La", 0.1508, 0.8399, 0.4682], ["O", 0.8332, 0.9847, 0.7283], ["La", 0.8526, 0.8425, 0.2467], ["O", 0.6668, 0.3451, 0.6526], ["Al", 0.834, 0.3617, 0.6411], ["La", 0.8766, 0.7271, 0.3624], ["La", 0.9627, 0.2424, 0.7413], ["O", 0.9938, 0.7099, 0.2742], ["N", 0.449, 0.5742, 0.4601], ["O", 0.4431, 0.8117, 0.8285], ["La", 0.8142, 0.298, 0.8702], ["O", 0.6634, 0.6128, 0.2724], ["O", 0.4923, 0.4777, 0.6823], ["N", 0.7385, 0.2283, 0.4506], ["N", 0.2592, 0.8886, 0.3778], ["O", 0.85, 0.0383, 0.5607], ["O", 0.2752, 0.737, 0.2832], ["N", 0.8305, 0.714, 0.651], ["La", 0.5237, 0.0269, 0.408], ["O", 0.5106, 0.3523, 0.4143], ["N", 0.0156, 0.9548, 0.3194], ["O", 0.5806, 0.3335, 0.528], ["N", 0.5178, 0.3443, 0.7918], ["O", 0.3491, 0.4772, 0.7715], ["Al", 0.3858, 0.8401, 0.7629], ["La", 0.0025, 0.9081, 0.7181], ["O", 0.7195, 0.2302, 0.7744], ["O", 0.1339, 0.8124, 0.6764], ["O", 0.2279, 0.6685, 0.4877], ["O", 0.669, 0.8832, 0.2626], ["La", 0.5519, 0.4603, 0.5998], ["La", 0.2074, 0.931, 0.2904], ["O", 0.3173, 0.266, 0.5752], ["N", 0.951, 0.6908, 0.7672], ["La", 0.2454, 0.9883, 0.5993], ["O", 0.6292, 0.6668, 0.3782], ["O", 0.7833, 0.4804, 0.3627], ["O", 0.1116, 0.5599, 0.363], ["Al", 0.5491, 0.7396, 0.42], ["N", 0.407, 0.0199, 0.7727], ["O", 0.3757, 0.1273, 0.6643], ["La", 0.5022, 0.33, 0.9003], ["La", 0.7071, 0.9124, 0.6456], ["O", 0.1062, 0.1243, 0.7723], ["O", 0.665, 0.6553, 0.7916], ["O", 0.5386, 0.9588, 0.5982], ["Al", 0.2617, 0.7323, 0.3541], ["O", 0.9598, 0.286, 0.2908], ["O", 0.3482, 0.4454, 0.3542], ["O", 0.0398, 0.2472, 0.3965], ["O", 0.5617, 0.1568, 0.868], ["La", 0.0999, 0.1542, 0.862], ["La", 0.8838, 0.8283, 0.5563], ["N", 0.0958, 0.0253, 0.5], ["O", 0.8611, 0.9255, 0.8675], ["La", 0.088, 0.5386, 0.5604], ["La", 0.0909, 0.2221, 0.5952], ["Al", 0.4846, 0.4929, 0.4003], ["La", 0.4756, 0.6615, 0.2881], ["O", 0.6295, 0.8992, 0.4541], ["La", 0.2089, 0.4792, 0.4342], ["O", 0.6292, 0.714, 0.5758], ["O", 0.1547, 0.3242, 0.6817], ["O", 0.3983, 0.0373, 0.4924], ["O", 0.3002, 0.5831, 0.5955], ["O", 0.0576, 0.009, 0.6275], ["O", 0.2518, 0.4626, 0.2492], ["Al", 0.9827, 0.6889, 0.6356], ["La", 0.624, 0.3886, 0.2906], ["La", 0.0492, 0.5368, 0.2595], ["O", 0.8543, 0.3632, 0.5709], ["La", 0.5572, 0.0948, 0.6883], ["La", 0.8796, 0.6884, 0.8546], ["La", 0.3321, 0.9535, 0.8683], ["N", 0.9995, 0.1111, 0.2293], ["N", 0.1244, 0.6997, 0.8847], ["La", 0.2444, 0.556, 0.8367], ["N", 0.4368, 0.5066, 0.874], ["La", 0.731, 0.5271, 0.7224], ["N", 0.0531, 0.7428, 0.5669], ["La", 0.3238, 0.2573, 0.7258], ["Al", 0.5496, 0.1932, 0.7985], ["N", 0.5249, 0.8501, 0.7148], ["La", 0.46, 0.7451, 0.5363], ["La", 0.3411, 0.221, 0.4884], ["O", 0.7808, 0.3653, 0.2462], ["O", 0.6527, 0.149, 0.3306], ["O", 0.8983, 0.6992, 0.4527], ["O", 0.0901, 0.3283, 0.5086], ["La", 0.6623, 0.8643, 0.795], ["La", 0.9323, 0.1019, 0.4705], ["O", 0.3536, 0.1986, 0.2709], ["O", 0.4288, 0.7538, 0.3749], ["N", 0.0291, 0.3263, 0.8338], ["Al", 0.0766, 0.663, 0.7254], ["La", 0.6562, 0.161, 0.5408], ["La", 0.3368, 0.5822, 0.6891], ["N", 0.2272, 0.6639, 0.7541], ["N", 0.7674, 0.4686, 0.8841], ["La", 0.7491, 0.1297, 0.2511], ["La", 0.7291, 0.4473, 0.4591], ["H", 0.3422, 0.2147, 0.2338], ["H", 0.0497, 0.0816, 0.2021], ["H", 0.0173, 0.2031, 0.2124], ["H", 0.2545, 0.4363, 0.2127], ["H", 0.1427, 0.7136, 0.9249], ["H", 0.4894, 0.5814, 0.9022], ["H", 0.0428, 0.5973, 0.8852], ["H", 0.8259, 0.9152, 0.9035]]}, "structure_after_r2scan": {"lattice_angstrom": [[10.97, 0.0, 0.0], [-5.485, 9.5, 0.0], [0.0, 0.0, 25.095]], "sites_fractional": [["W", 0.1178, 0.6656, 0.0611], ["S", 0.7828, 0.3312, 0.9974], ["S", 0.7886, 0.3313, 0.1236], ["W", 0.2832, 0.997, 0.0622], ["S", 0.9491, 0.6633, 0.9985], ["S", 0.9514, 0.6642, 0.1244], ["W", 0.1178, 0.1617, 0.0602], ["S", 0.7847, 0.8294, 0.9987], ["S", 0.7861, 0.8329, 0.1232], ["W", 0.2861, 0.4979, 0.0616], ["S", 0.9512, 0.1632, 0.9962], ["S", 0.9506, 0.1672, 0.1206], ["W", 0.4532, 0.832, 0.0626], ["S", 0.1214, 0.5002, 0.9979], ["S", 0.1165, 0.4969, 0.1231], ["W", 0.4524, 0.3307, 0.0622], ["S", 0.1219, 0.9982, 0.997], ["S", 0.1186, 0.9977, 0.1245], ["W", 0.6172, 0.6638, 0.0624], ["S", 0.2861, 0.3302, 0.9984], ["S", 0.2833, 0.3284, 0.1236], ["W", 0.7853, 0.9984, 0.0603], ["S", 0.4522, 0.6658, 0.9995], ["S", 0.4508, 0.6635, 0.1252], ["W", 0.6204, 0.1649, 0.0622], ["S", 0.288, 0.8337, 0.9998], ["S", 0.2841, 0.83, 0.1249], ["W", 0.7852, 0.4969, 0.0618], ["S", 0.4502, 0.1605, 0.0005], ["S", 0.4521, 0.164, 0.1251], ["W", 0.9543, 0.8326, 0.0615], ["S", 0.6211, 0.5004, 0.0004], ["S", 0.6191, 0.4971, 0.1252], ["W", 0.9516, 0.3319, 0.0588], ["S", 0.6175, 0.9977, 0.9986], ["S", 0.6213, 0.9991, 0.1248], ["La", 0.1503, 0.2313, 0.3134], ["Al", 0.5, 0.497, 0.8089], ["N", 0.9776, 0.5275, 0.6725], ["O", 0.8185, 0.1952, 0.662], ["La", 0.8895, 0.3259, 0.372], ["N", 0.2781, 0.1101, 0.9008], ["La", 0.1629, 0.8403, 0.469], ["O", 0.8444, 0.9851, 0.7296], ["La", 0.868, 0.8429, 0.2464], ["O", 0.6726, 0.345, 0.6552], ["Al", 0.84, 0.363, 0.643], ["La", 0.8894, 0.7314, 0.3641], ["La", 0.972, 0.2425, 0.7398], ["O", 0.0089, 0.7197, 0.2715], ["N", 0.4635, 0.5743, 0.4603], ["O", 0.4512, 0.811, 0.8298], ["La", 0.8191, 0.2939, 0.8692], ["O", 0.6733, 0.6122, 0.2713], ["O", 0.503, 0.4817, 0.6834], ["N", 0.7505, 0.2292, 0.4499], ["N", 0.2695, 0.8898, 0.379], ["O", 0.8541, 0.0441, 0.5575], ["O", 0.2891, 0.743, 0.284], ["N", 0.8378, 0.714, 0.6533], ["La", 0.5369, 0.0309, 0.4097], ["O", 0.5289, 0.3549, 0.4137], ["N", 0.0271, 0.9631, 0.3202], ["O", 0.5942, 0.3337, 0.529], ["N", 0.5166, 0.3374, 0.797], ["O", 0.3536, 0.4757, 0.7723], ["Al", 0.3955, 0.8384, 0.763], ["La", 0.0176, 0.9131, 0.7179], ["O", 0.7237, 0.2269, 0.7767], ["O", 0.1402, 0.8085, 0.6766], ["O", 0.2381, 0.6673, 0.4884], ["O", 0.6847, 0.8849, 0.2608], ["La", 0.5621, 0.4639, 0.5995], ["La", 0.2205, 0.9353, 0.2932], ["O", 0.3306, 0.2734, 0.5752], ["N", 0.9618, 0.6967, 0.7698], ["La", 0.2536, 0.9832, 0.5985], ["O", 0.6419, 0.6699, 0.3776], ["O", 0.8052, 0.4875, 0.3623], ["O", 0.1269, 0.5631, 0.3627], ["Al", 0.5613, 0.7403, 0.4206], ["N", 0.4116, 0.016, 0.7741], ["O", 0.3767, 0.1205, 0.6652], ["La", 0.509, 0.3255, 0.9], ["La", 0.7174, 0.9077, 0.6469], ["O", 0.1192, 0.1275, 0.7742], ["O", 0.6668, 0.6511, 0.7974], ["O", 0.5458, 0.9614, 0.6002], ["Al", 0.2765, 0.7359, 0.3548], ["O", 0.9723, 0.2859, 0.2908], ["O", 0.3672, 0.4457, 0.3527], ["O", 0.0588, 0.251, 0.3958], ["O", 0.5641, 0.1521, 0.8697], ["La", 0.1138, 0.1645, 0.8615], ["La", 0.8944, 0.829, 0.5552], ["N", 0.1103, 0.0267, 0.5017], ["O", 0.8765, 0.9351, 0.8676], ["La", 0.0974, 0.5395, 0.561], ["La", 0.1004, 0.2217, 0.5935], ["Al", 0.5002, 0.4943, 0.4007], ["La", 0.4888, 0.6613, 0.2894], ["O", 0.6399, 0.9002, 0.4546], ["La", 0.2241, 0.4811, 0.4346], ["O", 0.6375, 0.7177, 0.5777], ["O", 0.1631, 0.3237, 0.681], ["O", 0.4089, 0.0304, 0.494], ["O", 0.3107, 0.5897, 0.5964], ["O", 0.063, 0.0078, 0.6267], ["O", 0.2624, 0.4711, 0.2463], ["Al", 0.9875, 0.6861, 0.6367], ["La", 0.6372, 0.3881, 0.2939], ["La", 0.0606, 0.5407, 0.2635], ["O", 0.8644, 0.3657, 0.5733], ["La", 0.5631, 0.0928, 0.6877], ["La", 0.8841, 0.6943, 0.8546], ["La", 0.3335, 0.9437, 0.8657], ["N", 0.0116, 0.1104, 0.224], ["N", 0.1268, 0.6954, 0.886], ["La", 0.2476, 0.557, 0.8366], ["N", 0.4239, 0.488, 0.876], ["La", 0.7387, 0.5316, 0.7231], ["N", 0.0575, 0.7388, 0.5679], ["La", 0.3328, 0.2596, 0.7238], ["Al", 0.5529, 0.1882, 0.7997], ["N", 0.5361, 0.849, 0.7166], ["La", 0.4707, 0.7516, 0.5367], ["La", 0.3595, 0.2216, 0.4898], ["O", 0.7941, 0.3673, 0.2456], ["O", 0.6637, 0.1545, 0.3301], ["O", 0.9071, 0.7041, 0.4541], ["O", 0.0984, 0.3291, 0.5075], ["La", 0.6726, 0.8677, 0.7955], ["La", 0.9486, 0.1016, 0.4685], ["O", 0.3676, 0.2007, 0.2707], ["O", 0.4404, 0.753, 0.3756], ["N", 0.0329, 0.3244, 0.8348], ["Al", 0.0835, 0.6634, 0.7268], ["La", 0.6807, 0.156, 0.5419], ["La", 0.3451, 0.5829, 0.689], ["N", 0.2351, 0.6652, 0.7548], ["N", 0.7757, 0.4707, 0.8894], ["La", 0.7617, 0.1303, 0.2532], ["La", 0.7437, 0.4489, 0.4616], ["H", 0.3609, 0.2178, 0.2333], ["H", 0.0773, 0.0925, 0.2005], ["H", 0.0371, 0.21, 0.2134], ["H", 0.2658, 0.4393, 0.2108], ["H", 0.1356, 0.7035, 0.9265], ["H", 0.4724, 0.5599, 0.9058], ["H", 0.0427, 0.5949, 0.8824], ["H", 0.8387, 0.9243, 0.9033]]}, "definitions": "The barrier for holes is the channel's valence edge less the insulator's, and that for electrons is the insulator's conduction edge less the channel's. By our own rule, the glass's valence edge passes over one filled level for every 20 anions, which in oxides usually puts it 0.2 to 0.7 eV under the highest, and with nitrogen can put it further. Its conduction edge passes over up to as many empty levels that are spread over fewer than ten atoms.", "notes_on_the_results": {"why_null": "Most of this design's stacks have no gap, so charge can cross their interfaces and pin the line-up. The mean barriers are left null, as are those of each stack with no gap."}, "run_times": ["r²SCAN and HSE06 on the channel in our DFT code, 2 runs (3 to 12 atoms): 22 to 28 s each on 16 vCPUs (AMD EPYC, Intel Xeon).", "melt, quench and vibrations of the glass with PET-MAD, 6 runs (92 atoms): 1,746 to 2,002 s each on 4 vCPUs (AMD EPYC).", "r²SCAN relaxation of the glass in our DFT code, 6 runs (92 atoms): 247 to 709 s each on 16 vCPUs (AMD EPYC, Intel Xeon).", "levels of the glass in our DFT code, once with HSE06 and twice with dielectric-dependent PBE0, 6 runs (92 atoms): 242 to 425 s each on 16 vCPUs (AMD EPYC).", "melt and quench of the film with PET-MAD, 16 runs (115 atoms): 1,530 to 2,993 s each on 4 vCPUs (AMD EPYC).", "relaxation of the sheet on the film with PET-MAD and D3, 16 runs (151 atoms): 333 to 704 s each on 4 vCPUs (AMD EPYC).", "r²SCAN+rVV10 relaxation of the stack in our DFT code, 16 runs (151 atoms): 85 to 222 s each on 16 vCPUs (AMD EPYC)."]}